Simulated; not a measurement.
{"conductor": "Os (hcp)", "space_group": "P6_3/mmc (194)", "shape": "a free-standing wire along [2-1-10]", "atoms_in_the_bare_cut's_repeat": "Os3", "nominal_diameter_nm_at_r²SCAN's_lattice": 0.44, "series": ["The wires of Os (hcp) along [2-1-10]"], "about": "The ballistic conductance counts the channels that are open along the current, with the atoms at rest. It's the most that this perfect periodic structure could pass, with ideal contacts, and isn't a resistivity: a real line conducts far less once it's longer than a mean free path, and roughness can scatter its surface's states most.", "method": "Plane-wave PAW DFT in VASP, in r²SCAN, PBEsol and RPBE, at 450 eV, with the datasets Os, about 11 Å of vacuum and no dipole correction. The structure is r²SCAN's, and in PBEsol and RPBE it's scaled evenly to that method's own bulk volume, without being relaxed again. The self-consistent run, which gives the work function, has a Gaussian smearing of 0.06 eV, and k-points that span 150 Å or more. In its fixed potential we took the bands and their slopes at 108 k-points in r²SCAN, on a mesh that is 6 times as fine near the Fermi level. Our own script then continued each level linearly across its cell of that mesh, found the chemical potential at 300 K, and averaged the number of open channels over the electrons' energies. The bulk's values are calculated likewise, along the same direction. The nominal diameter and cross-section are those of a cylinder that holds the conductor's atoms at the bulk's mean volume for an atom. The excess energy is at 0 K, over as much of the bulk crystal as its atoms make. 1 fΩ m² is 10⁻¹⁵ Ω m², and one quantum is 77.5 µS.", "structure_found_by": "Of the round cuts of about this diameter through the crystal, we took the one that breaks the fewest bonds for its girth, by a count of bonds and not by DFT. It keeps r²SCAN's bulk lattice along its axis, in the shortest repeat. PBEsol relaxed all its atoms, both as cut and from a shaken start with no symmetry. The shaken one ended no lower, to within 4 meV, so r²SCAN then relaxed the other. Longer repeats and other packings weren't searched, so it needn't be the lowest form, and a real wire might reconstruct or break up. r²SCAN's relaxation has 0.1 eV of smearing, and k-points that span 40 Å or more. With those it also tried a start with parallel moments and one with mixed signs. The cell is 0.194 eV lower with moments, so it was relaxed again with them. r²SCAN's final run at that structure had a largest moment of 0.88 μB and a conductance along [2-1-10] of 1.26 per fΩ m². It started from the relaxation's moments on the atoms, which needn't restart the relaxation's state. Another start ended 101 meV lower, with a largest moment of 0.71 μB and a conductance along [2-1-10] of 1.02 per fΩ m². We then relaxed it once more, from that other start, with the final run's settings, and with each stage taking the last one's density. It then lay 103 meV below the first of those two states. The results are all at this last structure, where the other methods start from its moments, and take a start from larger ones only if it ends over 3 meV lower. Another magnetic order may be lower still.", "tests": "Our sums gave free electrons' exact conductance within 1% in one, two and three dimensions, but they can miscount at a node or a small gap, usually upwards, unless the mesh there is very fine. Several metals' bulk conductances are within about 1% of those that a second code, our DFT code, gave by another method, and CoSi's and CuAl2's within 3%. A finer mesh moved most tested bulks' by at most about 1%. In six wires, of Cu, Ru, Mo, NiAl, CoSi and NbAs, a cutoff of 600 eV, 5 Å more vacuum or denser k-points in the self-consistent run moved r²SCAN's conductance by at most 1.3%, its excess energy by 0.2% and its work function by 0.09 eV (2%). Two other settings matter more. ", "lab_check": "The conductance hasn't been checked against measurements. The work functions missed our check, on 24 clean faces of ten elements, in films of 1.5 nm or more, against Derry, Kern and Worth's recommended values (as arXiv:1902.07811 quotes them). On average r²SCAN's were 0.28 eV (5.9%) off, PBEsol's 0.20 eV (4.2%) and RPBE's 0.41 eV (8.7%), mostly too low, where our mark was 5%. Their changes between faces were 38 to 43% off, against a mark of 35%, though about 89% had the right sign.", "doubts": ["Some of these results are doubtful; see the notes after them."], "results": {"r²SCAN": {"ballistic_conductance_along": {"[2-1-10]": {"in_quanta_of_2e2_over_h": 1.65, "per_area_of_the_cross_section_per_fOhm_m2": 0.829, "the_bulk's_per_fOhm_m2": 1.17, "over_the_bulk's": 0.706, "quanta_with_the_chemical_potential_shifted_by_eV": {"-0.2": 2.03, "-0.1": 1.98, "+0.1": 2.19, "+0.2": 2.86}, "percent_in_the_up_spin": 51, "conductivity_over_the_bulk's_if_all_states_had_one_lifetime": 0.443}}, "density_of_states_at_the_chemical_potential_per_eV_and_atom_of_the_conductor": 0.728, "the_bulk's_density_of_states": 0.577, "work_function_eV": 4.61, "excess_energy_eV_per_atom": 3.145, "excess_energy_per_nominal_surface_J_m2": 3.97, "moments_in_the_atoms'_spheres_muB": {"least": 0.64, "most": 0.75, "sum": 2.03}}, "PBEsol": {"lengths_scaled_by": 0.9967, "ballistic_conductance_along": {"[2-1-10]": {"in_quanta_of_2e2_over_h": 2.52, "per_area_of_the_cross_section_per_fOhm_m2": 1.28, "the_bulk's_per_fOhm_m2": 1.19, "over_the_bulk's": 1.08, "quanta_with_the_chemical_potential_shifted_by_eV": {"-0.2": 3.67, "-0.1": 2.86, "+0.1": 2.86, "+0.2": 3.95}, "percent_in_the_up_spin": 40, "conductivity_over_the_bulk's_if_all_states_had_one_lifetime": 0.692}}, "density_of_states_at_the_chemical_potential_per_eV_and_atom_of_the_conductor": 0.689, "the_bulk's_density_of_states": 0.59, "work_function_eV": 4.76, "excess_energy_eV_per_atom": 3.376, "excess_energy_per_nominal_surface_J_m2": 4.29, "moments_in_the_atoms'_spheres_muB": {"least": 0.52, "most": 0.55, "sum": 1.59}}, "RPBE": {"lengths_scaled_by": 1.0085, "ballistic_conductance_along": {"[2-1-10]": {"in_quanta_of_2e2_over_h": 2.51, "per_area_of_the_cross_section_per_fOhm_m2": 1.24, "the_bulk's_per_fOhm_m2": 1.17, "over_the_bulk's": 1.06, "quanta_with_the_chemical_potential_shifted_by_eV": {"-0.2": 2.4, "-0.1": 2.72, "+0.1": 2.36, "+0.2": 3.1}, "percent_in_the_up_spin": 40, "conductivity_over_the_bulk's_if_all_states_had_one_lifetime": 0.665}}, "density_of_states_at_the_chemical_potential_per_eV_and_atom_of_the_conductor": 0.789, "the_bulk's_density_of_states": 0.629, "work_function_eV": 4.54, "excess_energy_eV_per_atom": 2.804, "excess_energy_per_nominal_surface_J_m2": 3.48, "moments_in_the_atoms'_spheres_muB": {"least": 0.56, "most": 0.57, "sum": 1.69}}, "PBEsol+SOC": {"no_result": "It's magnetic in PBEsol, and we added spin–orbit coupling only where there are no moments."}}, "agreement_on_the_conductance_per_area": {"[2-1-10]": {"range_across_methods_as_percent_of_their_mean": 40, "it_is": "above the bulk's in some methods, and below it in others"}}, "inside_the_wire": {"about": "In r²SCAN. The shares of the conductance along [2-1-10] weigh each state by its projections on the atoms' spheres, which favour d orbitals.", "a_bond_joins_atoms_of_the_ideal_cut_within_A": 3.21, "percent_of_the_bulk's_bonds_lost": 56, "mean_change_in_a_bond's_length_percent": -5.7, "widest_distance_across_between_nuclei_A": 2.4, "percent_of_atoms_that_lost_a_bond": 100, "percent_of_the_conductance_on_those": 100}, "structure_in_r²SCAN": {"repeat_A": [[2.7405, 0.0, 0.0]], "currents'_directions": {"[2-1-10]": [1.0, 0.0, 0.0]}, "atoms_A": [["Os", 1.37, 4.648, 6.708], ["Os", 1.37, 3.262, 4.767], ["Os", 0.0, 2.59, 6.712]], "their_moments_muB": [0.64, 0.64, 0.75]}, "notes_on_the_results": {"doubts": ["It has moments in r²SCAN, unlike the bulk in these runs. r²SCAN tends to overestimate a metal's moments, so they may be too large or spurious.", "In r²SCAN two starts ended in different states of the spins, and this is the lowest that we found.", "In r²SCAN a start from larger moments didn't settle or gave no result."]}, "run_times": ["r²SCAN relaxation of a bulk crystal, in VASP, 2 runs (2 atoms): 18 to 80 s each on 16 vCPUs (AMD EPYC, Intel Xeon).", "r²SCAN bands of a bulk crystal, in VASP (2 atoms): 145 s on 16 vCPUs (AMD EPYC).", "PBEsol relaxation of a bulk crystal, in VASP, 2 runs (2 atoms): 9 to 31 s each on 16 vCPUs (AMD EPYC, Intel Xeon).", "PBEsol bands of a bulk crystal, in VASP (2 atoms): 44 s on 16 vCPUs (Intel Xeon).", "RPBE relaxation of a bulk crystal, in VASP, 2 runs (2 atoms): 13 to 30 s each on 16 vCPUs (AMD EPYC, Intel Xeon).", "RPBE bands of a bulk crystal, in VASP (2 atoms): 77 s on 16 vCPUs (AMD EPYC).", "PBEsol bands with spin–orbit coupling of a bulk crystal, in VASP (2 atoms): 180 s on 16 vCPUs (Intel Xeon).", "PBEsol relaxation of a wire, in VASP, 2 runs (3 atoms): 22 to 37 s each on 16 vCPUs (AMD EPYC, Intel Xeon).", "r²SCAN relaxation of a wire, in VASP, 2 runs (3 atoms): 95 to 316 s each on 16 vCPUs (AMD EPYC, Intel Xeon).", "r²SCAN single point of a wire, in VASP, 5 runs (3 atoms): 74 to 890 s each on 16 vCPUs (AMD EPYC, Intel Xeon).", "r²SCAN bands of a wire, in VASP, 2 runs (3 atoms): 467 to 2,015 s each on 16 vCPUs (Intel Xeon).", "r²SCAN single point of a bulk crystal, in VASP (2 atoms): 175 s on 16 vCPUs (AMD EPYC).", "PBEsol bands of a wire, in VASP, 2 runs (3 atoms): 135 to 150 s each on 16 vCPUs (AMD EPYC).", "PBEsol single point of a wire, in VASP, 2 runs (3 atoms): 49 to 59 s each on 16 vCPUs (AMD EPYC, Intel Xeon).", "PBEsol single point of a bulk crystal, in VASP (2 atoms): 112 s on 16 vCPUs (Intel Xeon).", "RPBE bands of a wire, in VASP, 2 runs (3 atoms): 163 to 167 s each on 16 vCPUs (AMD EPYC).", "RPBE single point of a wire, in VASP, 2 runs (3 atoms): 37 to 52 s each on 16 vCPUs (AMD EPYC, Intel Xeon).", "RPBE single point of a bulk crystal, in VASP (2 atoms): 134 s on 16 vCPUs (Intel Xeon).", "r²SCAN relaxation and then bands of a wire, in VASP (3 atoms): 2,315 s on 16 vCPUs (Intel Xeon)."]}